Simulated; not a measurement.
{"formula": "Ti6InAl5", "space_group": "Immm", "property": "magnetic moments under pressure", "method": {"name": "r²SCAN, from cells of slightly less and more volume with the shape and atoms relaxed, at 0 K", "program": "dft", "known_error": "In our tests of r²SCAN on three strongly magnetic metals, the net moment's fall with pressure was within 12% of the measured one in two of them, but three times too small in YFe₂, and in 29 crystals whose d ln m/d ln V was 1 or more, another meta-GGA found no magnetic order in half, and typically differed by a factor of two in the rest."}, "caution": "The crystal's structure or ground state is in some doubt; see the notes after the results.", "structure": {"cell": {"a": 4.01, "b": 8.248, "c": 12.012}, "sites": [["Ti", "4g", 0, 0.2634, 0], ["Ti", "8l", 0, 0.241, 0.3316], ["In", "2b", 0, 0.5, 0.5], ["Al", "2c", 0.5, 0.5, 0], ["Al", "4i", 0, 0, 0.1686], ["Al", "4j", 0.5, 0, 0.3305]], "relaxed_in": "r²SCAN", "starting_structure": "a guess, made by putting other elements into another crystal's structure, and relaxing or resizing it with learned potentials"}, "values": {"log_moment_slope_with_log_volume": 20.3, "hydrostatic_bulk_modulus_GPa": 109}, "ground_state": {"method": "r²SCAN", "program": "dft", "energy_above_hull_meV_per_atom": 5, "magnetic_order": "antiferromagnetic", "kind_of_order_is_decided_in_this_method": false}, "notes_on_the_results": {"notes": ["With 2% less and more volume (steps of 0.02 in ln V), and the shape and atoms relaxed, in the same magnetic order, the pressure changes by +2.29 and −2.09 GPa, which is a bulk modulus of 109 GPa. Each 1% of volume changes a by 0.29%, b by 0.38% and c by 0.33%.", "The integral of the spin density's size, which is 0.19 μB per atom, changes by −44.97% when squeezed and by +36.04% when stretched, so d ln m/d ln V is 20.25.", "The remaining notes are on the crystal's structure and ground state.", "The magnetic order is undecided, since the lowest states are too close to rank with confidence. Only some starts reach its moments, and DFT often gives such a metal moments that the real one lacks, so this one's may not be real."]}, "run_times": {"this_property": ["r²SCAN relaxation in a fixed cell, 7 runs (12 atoms, 432 k-points, spin-polarised): from 26 s (1 step) to 76 s (3 steps) on 16 vCPUs, summing to 5.2 min."]}}